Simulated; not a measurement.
{"formula": "Sr2NiPt3Si4", "space_group": "P-4m2", "property": "Bader charges", "method": {"name": "r²SCAN, with Bader's analysis of the density", "program": "our DFT code", "known_error": "In our tests on over 100 crystals, our DFT code's and VASP's mean charges of an element differed by 0.01 e in the median, and by about 0.3 e at most, in perchlorates, where our DFT code's match a calculation with all the electrons."}, "notes": ["Sites are numbered by element in the order of the structure's list, and are given only where an element's atoms differ by 0.05 e or more.", "A Bader charge is not an oxidation state: in a salt it's usually smaller, and in an alloy it also counts how the atoms share the space.", "Our own script averages the atoms' charges, and gives any maximum of the density on a bond between two like atoms of a non-metal or metalloid to those atoms.", "Electrons between the atoms, as in an electride, count as an atom's unless the density has a maximum there.", "The values leave out spin–orbit coupling."], "values": {"mean_charges_e": {"Sr": 1.39, "Ni": -0.26, "Pt": -1.72, "Si": 0.66}, "charges_of_unlike_sites_e": {"Pt1": -1.54, "Pt2": -1.81, "Si1": 0.88, "Si2": 0.89, "Si3": 0.44}, "mean_basin_volumes_Å3": {"Sr": 16.6, "Ni": 15.1, "Pt": 25.1, "Si": 13.9}}, "structure": {"cell": {"a": 4.247, "c": 9.926}, "sites": [["Sr", "2g", 0, 0.5, 0.2501], ["Ni", "1a", 0, 0, 0], ["Pt", "1b", 0.5, 0.5, 0], ["Pt", "2g", 0, 0.5, 0.6241], ["Si", "1c", 0.5, 0.5, 0.5], ["Si", "1d", 0, 0, 0.5], ["Si", "2g", 0, 0.5, 0.8804]], "relaxed_in": "r²SCAN", "starting_structure": "a calculated one from the Alexandria database"}, "ground_state": {"method": "r²SCAN", "program": "our DFT code", "energy_above_hull_meV_per_atom": 52, "magnetic_order": "none"}, "run_times": {"this_property": ["Our DFT code, r²SCAN single point with Bader charges (10 atoms, 486 k-points): 41 s on 4 vCPUs (AMD EPYC)."]}}